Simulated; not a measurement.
{"formula": "PbAlIrO6", "space_group": "P-31c", "property": "relaxed structure and formation energy", "method": {"name": "r²SCAN", "program": "Our DFT code, and our DFT code for spin–orbit coupling, in r²SCAN's locally collinear form", "known_error": "On oxides and halides in our tests, it missed measured formation enthalpies by 0.07 eV per atom and volumes by 1% on average. Its competing phases and elements may have used any of our builds. Put on one zero, their energies agreed within 0.13 meV per atom in nine of ten, but about one magnetic run in fifty ended in another state."}, "notes": ["A learned potential took the relaxation's first steps, and DFT finished it. No distortion of lower symmetry was looked for, except any that an order of spins or orbitals brings, so the crystal may be unstable against one.", "The hull is built from a list of measured and predicted phases of these elements, in the same method. Most of those were relaxed by a learned potential and then loosely by DFT, which in a few left the potential's cell as it was.", "In our tests the cohesive energies of 22 transition metals missed by 0.4 eV per atom on average, and a compound carries its elements' errors in proportion.", "Without spin–orbit coupling, which lowers free atoms of Tl, Pb, Bi and Po, the cohesive energy is too high.", "The formation energy is relative to fcc Pb, fcc Al, fcc Ir and O₂ molecules.", "Our list of phases has no other structure of this formula, so none was compared.", "Without a U, r²SCAN can turn an insulating oxide or halide with moments into a metal.", "The magnetic orders were compared without spin–orbit coupling, which is strong on Ir, and can change which is lowest.", "r²SCAN can give a metal moments that are too large, or that the real one lacks, and can choose the wrong order."], "caution": "Some of these results are doubtful; see the notes after them.", "values": {"formation_energy_eV_per_atom": -1.539, "energy_above_hull_meV_per_atom": 56, "cohesive_energy_eV_per_atom": 4.94, "band_gap_eV": 0.0, "states_at_fermi_level_per_eV_per_atom": 0.08, "unenhanced_sommerfeld_coefficient_mJ_per_K2_per_mol_of_atoms": 0.2, "density_g_per_cm3": 8.49, "volume_Å3_per_atom": 11.35, "magnetic_order": "antiferromagnetic", "kind_of_order_is_decided_in_this_method": true, "net_moment_μB_per_formula_unit": 0.0, "formation_energy_with_spin_orbit_eV_per_atom": -1.521, "band_gap_with_spin_orbit_eV": 0.0, "states_at_fermi_level_with_spin_orbit_per_eV_per_atom": 0.09, "dimensions_of_bonding": 3, "is_polar": false, "nearest_neighbours_Å": {"Al–O": 1.89, "Ir–O": 1.94, "Pb–O": 2.24}, "neighbours": {"Pb": "6 O at 2.24 Å [PbO₆ octahedron]", "Al": "6 O at 1.89 Å [AlO₆ octahedron, angles 82 to 93°]", "Ir": "6 O at 1.94 Å [IrO₆ octahedron, angles 80 to 94°]", "O": "1 Al at 1.89 Å, 1 Ir at 1.94 Å (Al–O–Ir 99°) and 1 Pb at 2.24 Å"}, "shortest_distances_of_other_pairs_Å": {"Al–Ir": 2.92, "Pb–Al": 3.72, "Pb–Ir": 3.72}, "lowest_mixture_of_other_formulas": [{"formula": "Pb2Ir2O7", "space_group": "Fd-3m", "share_of_atoms": 0.611, "formation_energy_eV_per_atom": -1.102, "structure_is_from": "the Materials Project"}, {"formula": "Al2O3", "space_group": "R-3c", "share_of_atoms": 0.278, "formation_energy_eV_per_atom": -3.308, "structure_is_from": "the Materials Project"}, {"formula": "O2", "space_group": "C2/m", "share_of_atoms": 0.111, "formation_energy_eV_per_atom": -0.028, "structure_is_from": "the Materials Project"}], "energy_above_that_mixture_meV_per_atom": 56}, "structure": {"cell": {"a": 5.049, "c": 9.251}, "sites": [["Pb", "2b", 0, 0, 0], ["Al", "2c", "1/3", "2/3", 0.25], ["Ir", "2d", "2/3", "1/3", 0.25], ["O", "12i", 0.0071, 0.3683, 0.1374]], "relaxed_in": "r²SCAN", "before_relaxation": {"source": "a calculated one from the Alexandria database", "space_group": "P-31c", "cell": {"a": 5.121, "c": 9.611}, "sites": [["Pb", "2b", 0, 0, 0], ["Al", "2c", "1/3", "2/3", 0.25], ["Ir", "2d", "2/3", "1/3", 0.25], ["O", "12i", 0.006, 0.373, 0.1404]]}}, "notes_on_the_results": {"notes": ["The values with spin–orbit coupling rest on a further run, with no atom moved and the spins started along c. All the others leave it out. In our tests on six compounds, our DFT code and VASP differed by 0.01 eV per atom on average in the coupling's effect on the formation energy. The states vary steeply with energy near the Fermi level, so their average can be far from the density at that level itself.", "The states at the Fermi level are averaged over about 0.1 eV. Its bands overlap so little that this average may be what gives it most of them, so they and the Sommerfeld coefficient are only rough.", "Through its 6 O, Pb shares corners with 6 Al and 6 Ir. Through its 6 O, Al shares edges with 3 Ir, and corners with 6 Pb. Through its 6 O, Ir shares edges with 3 Al, and corners with 6 Pb.", "The Ir ions lie on a symmetry axis and, by a rough count from the net moment, may have their d level partly filled, and no run started from a Jahn–Teller distortion that alternates from ion to ion. So r²SCAN could have missed a gap that needs such a distortion, or an order of the orbitals or charges.", "Any gap is under 0.05 eV, as the valence and conduction bands touch or nearly do. They are at most 0.03 eV apart.", "With spin–orbit coupling it has no gap, as the valence and conduction bands overlap by at least 0.03 eV.", "With spin–orbit coupling, Ir's spin density can point many ways within each atom, and r²SCAN has no unique form for that. The run with it takes the locally collinear form, which follows the spin's direction at each point. The gap and Ir's spin can depend strongly on that choice, and on the code. The projected form, which is our DFT code's default and takes only the spin along one axis, tends to give narrower gaps, and the multicollinear form wider ones. None is known to be the most accurate. We haven't tested this form's energies or densities of states against another code."]}, "run_times": {"relaxation_and_ground_state": ["The learned potential PET-MAD, first guess at the structure, which DFT may not use (18 atoms): 13 s on 4 vCPUs (AMD EPYC).", "Our DFT code, r²SCAN single point, 4 runs (18 atoms): from 11 s (144 k-points, light settings) to 31 s (144 k-points, spin-polarised, light settings) on 4 vCPUs (Intel Xeon), summing to 75 s.", "Our DFT code, r²SCAN single point, 7 runs (spin-polarised): from 14 s (36 atoms, 72 k-points, light settings) to 37 s (18 atoms, 600 k-points) on 16 vCPUs (Intel Xeon), summing to 2.4 min.", "Our DFT code, r²SCAN relaxation, 2 runs (18 atoms, spin-polarised): 28 s (256 k-points, 6 steps) and 49 s (600 k-points, 5 steps) on 16 vCPUs (Intel Xeon).", "Our DFT code, r²SCAN single point with band energies, 4 runs (18 atoms, 600 k-points, spin-polarised): from 23 s (bands at 42 k-points) to 60 s (bands at 443 k-points) on 16 vCPUs (Intel Xeon), summing to 3.0 min.", "Our DFT code, r²SCAN single point with band energies (18 atoms, 144 k-points, bands at 10 k-points, with the density of states on a finer mesh, spin-polarised): 2.1 min on 4 vCPUs (Intel Xeon).", "Our DFT code, r²SCAN+SOC single point with band energies (18 atoms, 144 k-points, bands at 10 k-points, with a search for the band edges over many further k-points, with the density of states on a finer mesh): 56 min on 4 vCPUs (Intel Xeon).", "Together these used 5.8 vCPU-hours."]}}